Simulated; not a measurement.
{"formula": "K2Te2", "space_group": "P6_3/mmc", "property": "Seebeck coefficient against doping and temperature", "of": {"carriers": "holes"}, "method": {"name": "Boltzmann equation at a constant relaxation time, on HSE06's bands with spin–orbit coupling, as our own script fitted them to its levels and r²SCAN's", "program": "The DFT code and BoltzTraP2 26.3.1", "known_error": "In our tests on 16 doped crystals with gaps under 1 eV in r²SCAN, it missed 66 measured coefficients by 20 μV/K in the median, and nine in ten by under 70. Our checks add no k-points between the lines that a note describes, so a value can occasionally be off by several times what they show, above all where many bands cross near an edge, as in a supercell."}, "notes": ["Each mass is that of one parabolic band with as many holes and the same conductivity or Seebeck coefficient.", "The values without an axis are for grains of all orientations side by side.", "While one sign of carrier conducts, the coefficient depends on how the relaxation time changes with energy, and not on its length. The second set of values has scattering in proportion to the density of states, which in doped crystals missed measurements by more, nearly always falling short, and sometimes had the wrong sign.", "The highest power factor is sought among the dopings of 10¹⁷ to 10²¹ per cm³ that give the coefficient the carriers' own sign, and leave the Fermi level within 0.5 eV of the gap.", "Doping only moves the Fermi level in the static crystal's bands, which is crude at 10²¹ per cm³. Phonon drag and polarons are left out, and whether the crystal can be so doped or so heated isn't calculated.", "The remaining notes are on the crystal's structure and ground state.", "A real form can lie above another if it is made at high pressure or temperature. DFT can also misrank two forms, as r²SCAN puts rutile above anatase, and hcp Co above bcc.", "Without spin–orbit coupling, a narrow gap in r²SCAN+rVV10 of a compound of Sb, Te, Hg or Tl can be too wide as well as too narrow.", "With spin–orbit coupling a gap in r²SCAN+rVV10 is usually too narrow, so it needn't be nearer the real one than the gap without."], "values": {"net_doping_per_cm3": [1e+18, 1e+19, 1e+20, 1e+21], "seebeck_coefficient_microvolt_per_K": {"300 K": [436, 245, 93, 32], "600 K": [543, 348, 171, 64], "900 K": [610, 418, 231, 90]}, "seebeck_coefficient_with_scattering_by_density_of_states_microvolt_per_K": {"300 K": [376, 186, 42, -14], "600 K": [469, 273, 95, -13], "900 K": [522, 333, 145, 2]}, "seebeck_coefficient_by_axis_microvolt_per_K": {"a": {"300 K": [432, 240, 87, 22], "600 K": [531, 335, 156, 43], "900 K": [591, 398, 210, 65]}, "c": {"300 K": [445, 254, 104, 40], "600 K": [564, 368, 193, 81], "900 K": [635, 444, 257, 109]}}, "conductivity_over_relaxation_time_1e18_per_ohm_m_s": {"300 K": [0.038, 0.37, 3.1, 17], "600 K": [0.03, 0.3, 2.6, 15], "900 K": [0.023, 0.23, 2.1, 13]}, "conductivity_over_relaxation_time_by_axis_1e18_per_ohm_m_s": {"a": {"300 K": [0.038, 0.37, 2.9, 11], "600 K": [0.028, 0.28, 2.3, 10], "900 K": [0.02, 0.2, 1.7, 8.7]}, "c": {"300 K": [0.04, 0.39, 3.6, 28], "600 K": [0.035, 0.35, 3.3, 25], "900 K": [0.03, 0.3, 2.9, 21]}}, "undoped_seebeck_coefficient_microvolt_per_K": {"600 K": -307, "900 K": -264}, "undoped_seebeck_coefficient_with_scattering_by_density_of_states_microvolt_per_K": {"600 K": -592, "900 K": -454}, "undoped_seebeck_coefficient_by_axis_microvolt_per_K": {"a": {"600 K": -194, "900 K": -199}, "c": {"600 K": -442, "900 K": -332}}, "undoped_conductivity_over_relaxation_time_1e18_per_ohm_m_s": {"600 K": 3e-05, "900 K": 0.0025}, "undoped_conductivity_over_relaxation_time_by_axis_1e18_per_ohm_m_s": {"a": {"600 K": 2.4e-05, "900 K": 0.0019}, "c": {"600 K": 4.1e-05, "900 K": 0.0037}}, "undoped_carriers_of_each_sign_per_cm3": {"600 K": 350000000000000.0, "900 K": 3.6e+16}, "fermi_level_below_the_valence_band_top_eV": {"300 K": [-0.07, 0.0, 0.1, 0.32], "600 K": [-0.2, -0.08, 0.07, 0.3], "900 K": [-0.36, -0.18, 0.01, 0.27]}, "conductivity_mass_in_electron_masses": {"300 K": [0.73, 0.75, 0.91, 1.7], "600 K": [0.93, 0.94, 1.1, 1.9], "900 K": [1.2, 1.2, 1.3, 2.2]}, "seebeck_mass_in_electron_masses": {"300 K": [0.64, 0.65, 0.71, 1.1], "600 K": [0.74, 0.74, 0.8, 1.1], "900 K": [0.85, 0.86, 0.9, 1.1]}, "highest_power_factor_over_relaxation_time_1e10_W_per_m_K2_s": {"300 K": 2.9, "600 K": 8.1, "900 K": 13}, "doping_at_that_power_factor_per_cm3": {"300 K": 4e+19, "600 K": 2e+20, "900 K": 3e+20}, "seebeck_coefficient_at_that_power_factor_microvolt_per_K": {"300 K": 138, "600 K": 125, "900 K": 153}, "gap_of_these_bands_eV": 1.19}, "structure": {"cell": {"a": 5.557, "c": 12.147}, "sites": [["K", "2a", 0, 0, 0], ["K", "2c", "1/3", "2/3", 0.25], ["Te", "4f", "1/3", "2/3", 0.6342]], "relaxed_in": "r²SCAN+rVV10", "starting_structure": "a calculated one from the Materials Project"}, "ground_state": {"method": "r²SCAN+rVV10", "program": "dft", "energy_above_hull_meV_per_atom": 17, "magnetic_order": "none"}, "notes_on_the_results": {"notes": ["The bands are r²SCAN's, corrected by a fit to HSE06's own levels at 36 k-points. Near the edges the fit misses a point that is left out of it by about 1 meV, on average.", "The bands have a gap of 1.19 eV, against a gap of 0.73 eV in r²SCAN with spin–orbit coupling.", "The sums count the calculated bands' states within 1.2 eV of the band edges, with BoltzTraP2's limit on the Fermi function's argument (fd._FD_XMAX) set to 60. For the second set, our script finds the mean squared velocity at each energy in bins of 0.005 meV, on up to eight randomly shifted k-meshes.", "BoltzTraP2 interpolated the bands from 112 k-points that symmetry leaves distinct, and misses further points near the edges by about 1 meV. The crystal's lattice planes lie up to 12.1 Å apart, so each k-point near a band edge was put on a line of 12 across the zone, at right angles to those planes. As a check, the sums were repeated with lines of half as many, and with a Fourier series that is smoother from one line to the next, each time with other random shifts. That changes the given tables of Seebeck coefficients and conductivities by 3% or less, with a coefficient's size taken as at least 86 μV/K and at most 500.", "The undoped values hang on the gap, and the coefficient above all on the assumption that electrons and holes have the same relaxation time. At 600 and 900 K they hold only for a perfect crystal, since a real one's defects can outnumber so few carriers. At 300 K so few carriers cross the gap that they aren't given.", "The remaining notes are on the crystal's structure and ground state.", "The crystal lies 17 meV per atom above another structure of this formula, one built by analogy with a form of RbTe, in space group Pbam."]}, "run_times": {"this_property": ["r²SCAN single point, 2 runs (8 atoms): 7 s (32 k-points) and 8 s (147 k-points) on 4 vCPUs (AMD EPYC).", "r²SCAN single point with band energies, 2 runs (8 atoms, 108 k-points): 11 s (bands at 3 k-points) and 19 s (bands at 60 k-points) on 4 vCPUs (AMD EPYC).", "r²SCAN+SOC single point with band energies, 4 runs (8 atoms, 81 k-points): from 8 s (bands at 16 k-points) to 13 s (bands at 30 k-points) on 16 vCPUs (AMD EPYC), summing to 39 s.", "Gaussian-process model of a hybrid's correction to the bands, 3 runs: 1 s each on 4 vCPUs (AMD EPYC), summing to 3 s.", "HSE06+SOC single point with band energies, 2 runs (8 atoms, 18 k-points, light settings): 1.7 min (bands at 12 k-points) and 2.5 min (bands at 18 k-points) on 16 vCPUs (AMD EPYC).", "r²SCAN+SOC single point with band energies (8 atoms, 81 k-points, bands at 79 k-points): 33 s on 16 vCPUs (Intel Xeon).", "BoltzTraP2, band interpolation and Boltzmann transport, 3 runs (8 atoms, 6 bands): from 12 s (82 irreducible k-points) to 13 s (112 irreducible k-points) on 4 vCPUs (Intel Xeon), summing to 38 s.", "Together these used 91 vCPU-minutes."]}}